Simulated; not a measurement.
{"formula": "Pt2RhIn", "space_group": "I4/mmm", "property": "Bader charges", "method": {"name": "r²SCAN, with Bader's analysis of the density", "program": "our DFT code", "known_error": "In our tests on over 100 crystals, our DFT code's and VASP's mean charges of an element differed by 0.01 e in the median, and by about 0.3 e at most, in perchlorates, where our DFT code's match a calculation with all the electrons."}, "notes": ["A Bader charge is not an oxidation state: in a salt it's usually smaller, and in an alloy it also counts how the atoms share the space.", "Our own script averages the atoms' charges, and gives any maximum of the density on a bond between two like atoms of a non-metal or metalloid to those atoms.", "Electrons between the atoms, as in an electride, count as an atom's unless the density has a maximum there.", "The values leave out spin–orbit coupling.", "The remaining notes are on the crystal's structure and ground state.", "The magnetic orders were compared without spin–orbit coupling, which is strong on Rh, and can change which is lowest.", "r²SCAN can give a metal moments that are too large, or that the real one lacks, and can choose the wrong order."], "structure": {"cell": {"a": 4.017, "c": 7.916}, "sites": [["Pt", "4d", 0, 0.5, 0.25], ["Rh", "2a", 0, 0, 0], ["In", "2b", 0, 0, 0.5]], "relaxed_in": "r²SCAN", "starting_structure": "a calculated one from the Alexandria database"}, "values": {"mean_charges_e": {"Pt": -0.5, "Rh": -0.03, "In": 1.02}, "mean_basin_volumes_Å3": {"Pt": 17.8, "Rh": 15.2, "In": 13.2}}, "ground_state": {"method": "r²SCAN", "program": "our DFT code", "energy_above_hull_meV_per_atom": 71, "magnetic_order": "ferromagnetic"}, "run_times": {"this_property": ["Our DFT code, r²SCAN single point with Bader charges (4 atoms, 3,456 k-points, spin-polarised): 85 s on 4 vCPUs (Intel Xeon)."]}}